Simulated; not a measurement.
{"formula": "Gd2Zr2O7", "space_group": "C2/m", "property": "magnetic ordering temperature, exchange couplings and magnons", "method": {"name": "r²SCAN fit to collinear orders' energies, with a classical Monte Carlo", "program": "The DFT code and UppASD 6.0.2", "known_error": "Our tests had too few crystals with such spins to give its error."}, "notes": ["The couplings are from the energies of collinear orders, with the relaxed crystal held. 16 runs were made, in cells of up to 22 atoms. The k-meshes have 24 to 48 points.", "The magnons are from linear spin-wave theory without anisotropy.", "The Curie–Weiss temperature is much rougher than an ordering temperature, and can have the wrong sign where couplings compete.", "A coupling's neighbours are the number of such pairs that an atom of its first site has, on average.", "With the same couplings, quantum spins S would have mean-field and Curie–Weiss temperatures (S + 1)/S times as large as these classical ones.", "The model leaves out the spins' dipolar energy, which matters where they order at a few kelvin.", "The remaining notes are on the crystal's structure and ground state.", "The gap in r²SCAN is typically 20 to 30% too narrow, by our tests.", "r²SCAN can choose the wrong magnetic order, or give one to a crystal that really has none."], "caution": "Some of these results are doubtful; see the notes after them.", "values": {"neel_temperature_K": 4.2, "mean_field_temperature_K": 9.5, "curie_weiss_temperature_K": -9.4, "model_keeps_the_order": true, "magnon_bandwidth_meV": 0.7, "fastest_magnon_speed_km_per_s": 0.32, "slowest_magnon_speed_km_per_s": 0.06, "mean_spins_with_what_they_induce_μB": {"Gd": 7.0}, "chief_couplings": [{"pair": "Gd–Gd", "distance_Å": 3.67, "neighbours": 2, "spins": "opposed", "J_meV": -0.92}, {"pair": "Gd–Gd", "distance_Å": 3.67, "neighbours": 1, "spins": "opposed", "J_meV": -0.6}, {"pair": "Gd–Gd", "distance_Å": 5.59, "neighbours": 2, "spins": "parallel", "J_meV": 0.01}, {"pair": "Gd–Gd", "distance_Å": 5.91, "neighbours": 1, "spins": "opposed", "J_meV": 0.0}, {"pair": "Gd–Gd", "distance_Å": 5.93, "neighbours": 4, "spins": "parallel", "J_meV": 0.0}, {"pair": "Gd–Gd", "distance_Å": 6.16, "neighbours": 2, "spins": "opposed", "J_meV": 0.0}, {"pair": "Gd–Gd", "distance_Å": 6.69, "neighbours": 2, "spins": "opposed", "J_meV": -0.01}]}, "measured": ["Measured on Gd2Zr2O7 (Fd-3m): Curie-Weiss temperature -7.7 K."], "structure": {"cell": {"a": 7.002, "b": 9.578, "c": 5.59, "beta": 99.97}, "sites": [["Gd", "4g", 0, 0.3083, 0], ["Zr", "4i", 0.256, 0, 0.4012], ["O", "2c", 0, 0, 0.5], ["O", "4i", 0.4423, 0, 0.7279], ["O", "8j", 0.2327, 0.1719, 0.2023]], "relaxed_in": "r²SCAN", "starting_structure": "a calculated one from the Alexandria database"}, "ground_state": {"method": "r²SCAN", "program": "dft", "energy_above_hull_meV_per_atom": 117, "magnetic_order": "antiferromagnetic"}, "notes_on_the_results": {"notes": ["They are fitted to E = −Σ J e·e over pairs of unit vectors, so a positive J favours parallel spins. There are 7 couplings, out to 6.7 Å, which take in those of longer bonds. The fit misses the energies by 0.00 meV per spin, where those energies span 2.4 meV per spin.", "All of one atom's couplings add up to: Gd +2.45 meV. In such a sum each counts as positive where it favours this order. In the model, parallel spins lie 2.4 meV per spin above this order, with the structure held.", "In the model this order is stable against every small turn, so no spiral, canting or other order lies lower.", "In one direction its order has next to no stiffness, since its layers or chains are hardly coupled or since couplings cancel, and a lone layer or chain of such spins never quite orders. So the Monte Carlo's figure is only an estimate: the temperature at which the order spreads across the finite sample that was simulated, or across one of its layers. Whether and where the real crystal orders would depend on its anisotropy and on quantum fluctuations, which are left out.", "The remaining notes are on the crystal's structure and ground state.", "Another structure of this formula, one from the Materials Project in space group Fd-3m, lies 99 meV per atom below the crystal."]}, "run_times": {"this_property": ["r²SCAN single point, 11 runs (spin-polarised): from 19 s (11 atoms, 48 k-points) to 27 s (22 atoms, 24 k-points) on 4 vCPUs (AMD EPYC), summing to 4.3 min.", "r²SCAN single point, 5 runs (22 atoms, spin-polarised): from 12 s to 14 s (both of those: 30 k-points) on 16 vCPUs (AMD EPYC), summing to 63 s.", "UppASD, classical Heisenberg Monte Carlo temperature scan with the model's ground state and spin waves (2 spins and 14 couplings per cell, supercells of some thousands of spins): 14 s on 16 vCPUs (Intel Xeon).", "Together these used 38 vCPU-minutes."]}}